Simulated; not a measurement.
{"material": "amorphous SiO₂/largely crystalline HfO₂ with an oxide layer of 75% Mg and 25% Li", "family": "dipole layers between amorphous silica and largely crystalline hafnia", "design": {"dopant": "Mg", "codopant": "Li", "share": 25}, "added_cations_1e14_per_cm2": {"Li": 1.81, "Mg": 5.44}, "method": "Learned potentials made this structure. NEP89 quenched the two films, and PET-MAD relaxed them, and then, with every mass set to 25 u, melted the middle of the stack at 5000 K, held it at 3200 K for 4.5 ps, cooled it to 1400 K in 9 ps and then to 100 K, and relaxed it. r²SCAN at 500 eV (PAW, Γ point, dipole correction) then relaxed it for up to 12 steps, towards 0.12 eV/Å. Atoms tagged 0 stayed where the potentials put them, and those tagged 2 moved as one body. The undoped stacks' and crystalline oxides' values were calculated beforehand in the DFT code, with the same PAW files. A threshold shift is the vacuum step of a blank, which is the same stack with a layer of HfO₂, less this stack's.", "check_against_measurements": "This method missed its check: for six elements, differences between mean shifts were 0.32 V off, where 0.25 was allowed and predicting no change gives 0.44. That supports a large change's direction, and not its size. The other quantities are unchecked. No measured shift was compared for Li.", "limits": "There is no silicon channel, gate metal or fixed charge, and the layer was put at the interface by hand. The potentials have no explicit long-range electrostatics. PET-MAD's energies favour large dipoles more than r²SCAN's do, so it probably exaggerates differences between layers. The slab's free faces can set its gap. The melt's height is fixed by an assumed volume for each oxide, which the added thickness mostly repeats.", "note": "This is one small glass. Its step scatters from glass to glass by 0.6 to 1.2 V, depending on the layer, so only the mean of many is a prediction. A state's shares are as the DFT code divides it among the atoms, and another division would give other shares.", "zero_of_the_shifts": "The blank only adds HfO₂ to HfO₂, which should shift nothing, yet its vacuum step lies 0.26 ± 0.05 V from that of the stack with no layer, for an unknown cause. So the zero of these shifts is unsure by about that much, and those from the blank were mostly more negative than the measured ones.", "threshold_shift_of_all_cells_V": {"mean": -0.521, "standard_error": 0.086, "cells": 126, "mean_from_the_stack_with_no_layer": -0.262}, "r2SCAN": {"vacuum_step_hafnia_less_silica_eV": -0.619, "slab_gap_eV": 4.286, "highest_filled_state_shares": {"O": 0.94, "Si": 0.01, "Hf": 0.03, "Mg": 0.01, "Li": 0.01}, "lowest_empty_state_shares": {"O": 0.4, "Si": 0.01, "Hf": 0.59, "Mg": 0.0, "Li": 0.0}, "threshold_shift_V": -0.999, "largest_force_left_eV_per_angstrom": 0.115, "dopants": {"Li": {"effective_coordination_number": 3.35, "oxygen_bond_angstrom": 1.979, "share_of_its_oxygens_on_Si": 0.71, "share_of_its_oxygens_on_Hf": 0.29}, "Mg": {"effective_coordination_number": 3.77, "oxygen_bond_angstrom": 1.974, "share_of_its_oxygens_on_Si": 0.77, "share_of_its_oxygens_on_Hf": 0.45}}, "Si_O_Si_bridges": 40, "oxygens_on_one_Si": 16, "O_O_bonds": 0}, "structure_from_the_learned_potentials": {"cell_angstrom": [10.5, 10.5, 28.0], "elements": "O O O O O O Si Si O Si Si O Si Si O O O Si O O O O O Si O Si O O O O O O Si O O Si Si Si O Si O O O O Si O O O Si O O Si Si Si O Si O O O Si O Si O O O Si O O O Si O O O Hf O Hf O O Hf O O O O O Hf Hf O O O O O O Hf O Hf O O O O Hf O O O O O O Hf Hf Hf Hf O O Hf O O O Hf Hf O O O Hf O O O Hf Hf Hf O Hf O O O Hf Hf O O Hf O O O O O Hf O Mg Li O Mg O Mg O Mg Mg Li Mg O O O", "tags": "010010110101110000001111100001100101110110010101000011100010001111111111211221122212122212112112111122211112121122222122212122222121121112112111111111111111111", "positions_angstrom": [[6.141, 8.973, 7.447], [0.69, 3.294, 12.899], [9.391, 1.949, 9.207], [10.166, 5.298, 6.401], [0.934, 7.772, 10.034], [6.963, 2.756, 8.56], [8.288, 3.185, 9.353], [3.224, 10.247, 13.28], [1.742, 6.793, 5.629], [4.706, 8.947, 10.649], [8.683, 5.002, 7.007], [8.79, 0.16, 11.257], [9.723, 3.579, 13.618], [5.063, 6.484, 15.531], [5.403, 3.307, 6.602], [3.148, 7.397, 7.806], [1.824, 9.548, 8.13], [3.17, 6.574, 6.401], [3.683, 3.306, 8.58], [4.172, 9.455, 9.197], [6.224, 9.483, 10.914], [9.283, 2.033, 13.877], [9.341, 6.622, 11.124], [3.84, 3.347, 10.204], [4.909, 7.322, 10.461], [0.199, 6.823, 6.152], [8.494, 9.266, 6.723], [4.538, 7.1, 5.673], [6.724, 8.22, 5.152], [5.001, 2.35, 10.725], [3.482, 3.102, 15.589], [7.877, 6.436, 6.786], [0.592, 8.653, 8.717], [1.229, 5.526, 11.415], [10.077, 9.801, 9.201], [9.043, 0.408, 9.639], [0.43, 6.972, 11.386], [8.22, 9.278, 14.567], [7.638, 0.006, 8.962], [8.183, 5.783, 11.899], [6.388, 5.63, 15.933], [3.407, 5.007, 6.653], [8.854, 4.558, 8.581], [2.974, 4.169, 13.078], [5.357, 8.448, 6.09], [8.938, 4.437, 12.491], [4.016, 9.436, 6.432], [6.687, 1.151, 12.349], [8.147, 7.855, 5.941], [7.968, 3.675, 6.322], [6.979, 1.038, 6.614], [7.304, 10.127, 7.435], [6.312, 2.599, 11.719], [5.482, 5.861, 10.052], [7.566, 9.237, 13.059], [4.506, 4.257, 7.569], [0.11, 7.644, 7.553], [5.345, 5.358, 8.482], [7.585, 6.421, 13.209], [3.329, 9.028, 7.881], [9.567, 7.525, 5.173], [6.842, 2.643, 6.95], [7.649, 3.054, 10.84], [1.738, 0.441, 13.085], [3.8, 9.383, 11.935], [7.267, 10.259, 11.856], [5.966, 3.547, 12.932], [3.921, 5.99, 16.558], [6.946, 5.669, 10.74], [1.784, 4.154, 12.018], [0.667, 7.764, 12.727], [4.157, 0.974, 13.703], [10.378, 3.628, 22.846], [3.232, 9.085, 16.649], [1.235, 8.273, 16.415], [10.376, 10.319, 21.321], [5.126, 9.2, 21.034], [6.989, 5.377, 19.205], [5.007, 6.245, 18.647], [5.126, 6.478, 20.834], [5.127, 3.949, 21.024], [6.874, 3.629, 22.844], [5.111, 4.371, 17.894], [8.626, 9.204, 21.028], [5.09, 1.1, 18.72], [6.876, 5.067, 21.314], [10.379, 6.435, 22.786], [10.374, 1.185, 22.798], [3.577, 2.422, 18.466], [1.625, 9.199, 21.029], [10.333, 5.384, 19.109], [4.826, 6.53, 13.96], [1.625, 7.726, 22.418], [7.784, 7.953, 15.347], [3.168, 4.052, 17.187], [8.627, 3.954, 21.032], [4.928, 10.321, 17.15], [8.667, 5.708, 17.083], [1.836, 0.067, 17.188], [6.663, 9.105, 16.994], [5.134, 1.228, 20.837], [8.626, 6.481, 20.832], [3.373, 8.875, 22.848], [6.927, 10.426, 19.026], [6.491, 7.643, 18.393], [2.963, 9.189, 14.552], [7.008, 4.057, 17.333], [1.626, 2.48, 22.423], [8.55, 6.889, 18.724], [5.126, 7.728, 22.421], [1.516, 5.479, 17.078], [6.661, 2.377, 18.585], [10.378, 5.065, 21.315], [3.377, 6.432, 22.79], [1.631, 6.476, 20.832], [10.374, 8.876, 22.845], [3.376, 10.313, 21.32], [10.437, 9.495, 17.48], [6.875, 6.435, 22.789], [6.876, 8.877, 22.847], [8.627, 1.233, 20.837], [1.853, 1.344, 18.72], [1.628, 3.946, 21.028], [7.325, 10.368, 15.386], [3.377, 3.626, 22.845], [3.377, 5.065, 21.315], [8.625, 7.731, 22.416], [5.128, 2.481, 22.419], [3.379, 1.184, 22.789], [8.473, 1.368, 18.715], [1.622, 1.226, 20.84], [3.329, 7.842, 18.29], [5.136, 8.087, 16.032], [6.876, 10.319, 21.322], [10.322, 4.41, 17.211], [10.434, 0.287, 19.182], [3.194, 5.355, 19.228], [8.627, 2.481, 22.423], [3.377, 0.05, 19.31], [1.206, 2.962, 17.66], [6.881, 1.186, 22.797], [9.74, 4.393, 15.05], [6.934, 2.852, 15.828], [1.64, 6.722, 18.666], [8.908, 3.186, 17.965], [8.122, 6.016, 15.073], [5.462, 2.36, 14.643], [9.8, 9.655, 14.478], [10.326, 0.549, 13.092], [4.412, 4.833, 10.781], [2.789, 2.365, 13.962], [9.228, 0.669, 17.009], [1.045, 8.524, 14.405], [8.286, 1.563, 15.494], [6.26, 7.646, 13.375], [4.689, 4.951, 12.929], [8.599, 8.66, 17.633], [0.053, 7.965, 18.88], [2.345, 3.194, 10.795]]}, "structure_after_r2SCAN": {"cell_angstrom": [10.5, 10.5, 28.0], "elements": "O O O O O O Si Si O Si Si O Si Si O O O Si O O O O O Si O Si O O O O O O Si O O Si Si Si O Si O O O O Si O O O Si O O Si Si Si O Si O O O Si O Si O O O Si O O O Si O O O Hf O Hf O O Hf O O O O O Hf Hf O O O O O O Hf O Hf O O O O Hf O O O O O O Hf Hf Hf Hf O O Hf O O O Hf Hf O O O Hf O O O Hf Hf Hf O Hf O O O Hf Hf O O Hf O O O O O Hf O Mg Li O Mg O Mg O Mg Mg Li Mg O O O", "tags": "010010110101110000001111100001100101110110010101000011100010001111111111211221122212122212112112111122211112121122222122212122222121121112112111111111111111111", "positions_angstrom": [[6.141, 8.973, 7.447], [0.72, 3.357, 12.881], [9.391, 1.949, 9.207], [10.166, 5.298, 6.401], [0.99, 7.818, 10.038], [6.963, 2.756, 8.56], [8.284, 3.182, 9.362], [3.093, 10.314, 13.16], [1.742, 6.793, 5.629], [4.68, 8.944, 10.647], [8.683, 5.002, 7.007], [8.776, 0.205, 11.228], [9.683, 3.628, 13.433], [4.923, 6.703, 15.318], [5.403, 3.307, 6.602], [3.148, 7.397, 7.806], [1.824, 9.548, 8.13], [3.17, 6.574, 6.401], [3.683, 3.306, 8.58], [4.172, 9.455, 9.197], [6.199, 9.48, 10.892], [9.202, 2.092, 13.655], [9.317, 6.739, 10.983], [3.847, 3.343, 10.201], [4.898, 7.32, 10.461], [0.199, 6.823, 6.152], [8.494, 9.266, 6.723], [4.538, 7.1, 5.673], [6.724, 8.22, 5.152], [4.989, 2.322, 10.705], [3.435, 3.201, 15.431], [7.877, 6.436, 6.786], [0.592, 8.653, 8.717], [1.155, 5.514, 11.248], [10.077, 9.801, 9.201], [9.05, 0.414, 9.62], [0.406, 6.976, 11.32], [8.166, 9.307, 14.482], [7.638, 0.006, 8.962], [8.201, 5.825, 11.73], [6.204, 5.783, 15.743], [3.407, 5.007, 6.653], [8.854, 4.558, 8.581], [2.947, 4.338, 13.011], [5.357, 8.448, 6.09], [9.03, 4.491, 12.226], [4.016, 9.436, 6.432], [6.644, 1.131, 12.346], [8.147, 7.855, 5.941], [7.968, 3.675, 6.322], [6.979, 1.038, 6.614], [7.304, 10.127, 7.435], [6.28, 2.585, 11.713], [5.471, 5.871, 10.028], [7.672, 9.218, 12.922], [4.506, 4.257, 7.569], [0.11, 7.644, 7.553], [5.345, 5.358, 8.482], [7.552, 6.393, 13.043], [3.329, 9.028, 7.881], [9.567, 7.525, 5.173], [6.842, 2.643, 6.95], [7.622, 3.013, 10.834], [1.614, 0.453, 12.866], [3.745, 9.406, 11.888], [7.253, 10.275, 11.796], [5.93, 3.564, 12.896], [3.729, 6.176, 16.259], [6.972, 5.668, 10.6], [1.777, 4.228, 11.949], [0.619, 7.649, 12.726], [3.995, 1.064, 13.583], [10.201, 3.843, 22.535], [3.145, 9.35, 16.534], [1.184, 8.332, 16.412], [10.199, 10.534, 21.01], [4.95, 9.415, 20.722], [6.839, 5.582, 18.914], [4.835, 6.475, 18.37], [4.949, 6.693, 20.523], [4.95, 4.164, 20.713], [6.698, 3.844, 22.532], [4.926, 4.57, 17.669], [8.449, 9.419, 20.717], [4.912, 1.397, 18.432], [6.699, 5.282, 21.003], [10.202, 6.65, 22.475], [10.197, 1.4, 22.486], [3.366, 2.668, 18.282], [1.448, 9.414, 20.718], [10.196, 5.603, 18.808], [4.793, 6.736, 13.732], [1.449, 7.941, 22.106], [7.588, 7.998, 15.168], [3.001, 4.262, 16.946], [8.45, 4.169, 20.721], [4.791, 10.616, 16.848], [8.526, 5.881, 16.823], [1.631, 0.288, 16.858], [6.499, 9.338, 16.826], [4.957, 1.443, 20.526], [8.449, 6.696, 20.52], [3.196, 9.09, 22.537], [6.735, 10.634, 18.694], [6.366, 7.86, 18.189], [2.816, 9.29, 14.454], [6.83, 4.247, 17.147], [1.449, 2.695, 22.111], [8.409, 7.096, 18.443], [4.949, 7.943, 22.109], [1.333, 5.647, 16.748], [6.501, 2.626, 18.463], [10.202, 5.28, 21.003], [3.2, 6.647, 22.479], [1.454, 6.691, 20.521], [10.198, 9.091, 22.534], [3.199, 10.528, 21.008], [10.268, 9.703, 17.208], [6.699, 6.65, 22.478], [6.7, 9.092, 22.535], [8.45, 1.448, 20.526], [1.668, 1.54, 18.422], [1.451, 4.162, 20.717], [7.234, 10.454, 15.149], [3.201, 3.841, 22.534], [3.2, 5.28, 21.004], [8.449, 7.946, 22.105], [4.951, 2.696, 22.108], [3.202, 1.399, 22.478], [8.303, 1.577, 18.433], [1.446, 1.442, 20.528], [3.27, 8.041, 18.094], [4.987, 8.277, 15.883], [6.7, 10.534, 21.01], [10.16, 4.57, 16.966], [10.261, 0.49, 18.88], [2.996, 5.581, 18.901], [8.45, 2.696, 22.112], [3.208, 0.234, 18.955], [1.051, 3.134, 17.342], [6.704, 1.401, 22.486], [9.572, 4.454, 14.843], [6.74, 2.933, 15.715], [1.463, 6.974, 18.287], [8.748, 3.395, 17.776], [7.976, 6.097, 14.9], [5.202, 2.43, 14.636], [9.773, 9.639, 14.523], [10.226, 0.523, 13.002], [4.43, 4.824, 10.759], [2.65, 2.472, 13.839], [9.062, 0.891, 16.735], [1.003, 8.428, 14.385], [8.084, 1.707, 15.215], [6.327, 7.716, 13.216], [4.704, 5.024, 12.905], [8.446, 8.876, 17.35], [-0.145, 8.185, 18.64], [2.355, 3.195, 10.8]]}, "run_times": ["melt and quench of 2 cells with the learned potential PET-MAD, 64 runs (159 atoms): 2,486 to 4,878 s each on 4 vCPUs (AMD EPYC, Intel Xeon).", "r²SCAN relaxation, 127 runs (159 atoms): 87 to 1,360 s each on 16 vCPUs (AMD EPYC, Intel Xeon).", "HSE06 single point, 4 runs (159 atoms): 569 to 758 s each on 16 vCPUs (Intel Xeon)."]}